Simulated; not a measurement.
{"formula": "GaTe", "space_group": "C2/m", "property": "the gap in a hybrid whose share of exact exchange follows the crystal's screening", "method": {"name": "a dielectric-dependent hybrid, starting from the crystal as relaxed in r²SCAN+rVV10", "program": "dft", "run_in": "DD-r²SCANH with spin–orbit coupling", "in_general": "DD-r²SCANH is r²SCAN with a share 1/ε∞ of exact exchange at every range. Elements beyond Ni bring spin–orbit coupling, except beside some lanthanides. Zero-point motion, narrowing wide gaps by up to 1 eV, is omitted. Allowing for both, over 39 solids (Riemelmoser et al., 2026, Nat. Commun. 17, 8323) its mean error was 0.1 eV for gaps under 4.5 eV and 0.4 above. HSE06 rivals it only below 2 eV. The DFT code gives the permittivity and the levels, and our own scripts find the band edges among them.", "caveats": ["This hybrid has no fitted number, but its authors chose r²SCAN as its base by agreement with measured band gaps, and this crystal may have been among those compared."]}, "structure": {"cell": {"a": 17.595, "b": 4.084, "c": 10.542, "beta": 105.27}, "sites": [["Ga", "4i", 0.0629, 0, 0.0825], ["Ga", "4i", 0.2604, 0, 0.6987], ["Ga", "4i", 0.3623, 0, 0.5829], ["Te", "4i", 0.0409, 0, 0.3254], ["Te", "4i", 0.3395, 0, 0.3248], ["Te", "4i", 0.345, 0, 0.9481]], "relaxed_in": "r²SCAN+rVV10", "starting_structure": "a measured one from the Crystallography Open Database"}, "values": {"band_gap_by_DD-r²SCANH_in_eV": 1.79, "excess_of_the_least_direct_gap_over_the_band_gap_by_DD-r²SCANH_in_eV": 0.02, "electronic_permittivity_by_r²SCAN": 8.66}, "notes_on_the_results": {"notes": ["The DFT code calculated the crystal as relaxed in r²SCAN+rVV10, with no atom moved, in the dielectric-dependent hybrid DD-r²SCANH, which here is r²SCAN with 11.5% exact exchange at every range.", "That share is the inverse of the electronic permittivity, which by perturbation theory in r²SCAN is 8.66, the mean of the principal values 7.32, 9.27 and 9.39.", "Band gap in DD-r²SCANH, with spin–orbit coupling: 1.79 eV, indirect, from the zone-boundary point k = (1, 0, −0.5) to a point near k = (0.95, 0, −0.29). At their nearest, the two edges' k-points lie 0.12 Å⁻¹ apart. The least direct gap is 1.82 eV, at a point near k = (1, 0, −0.37). Without the coupling the band gap is 1.85 eV. The change that the coupling makes was found on a coarser k-mesh. Here k is in the reciprocal axes of the conventional cell."]}, "run_times": {"this_calculation": ["r²SCAN DFPT permittivity and Born charges with their ground state (12 atoms, 60 k-points, 576-point k-mesh for the field's response in a reduced basis): 11 min on 16 vCPUs (Intel Xeon).", "r²SCAN-based global hybrid single point with band energies (12 atoms, 60 k-points, bands at 6 k-points): 99 s on 32 vCPUs (AMD EPYC).", "r²SCAN-based global hybrid single point with band energies (12 atoms, 15 k-points, bands at 8 k-points): 2.6 min on 16 vCPUs (Intel Xeon).", "r²SCAN+SOC single point with band energies (12 atoms, 25 k-points, with a search for the band edges over many further k-points): 17 min on 16 vCPUs (Intel Xeon).", "r²SCAN-based global hybrid+SOC single point with band energies (12 atoms, 15 k-points, bands at 3 k-points): 3.6 min on 32 vCPUs (AMD EPYC).", "Together these used 11 vCPU-hours."]}}